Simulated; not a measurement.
{"formula": "YZr2Rh", "space_group": "Immm", "property": "electric field gradients and quadrupole couplings", "method": {"name": "r²SCAN", "program": "dft", "known_error": "In our tests on 74 crystals, 83 quadrupole couplings of various elements lay typically 10% from the measured ones, and within 25% four times in five, though small ones can be far off."}, "notes": ["The gradients are for atoms at rest. Vzz is the tensor's principal value of largest size. A coupling is the size of eQVzz/h, for the isotope's tabulated quadrupole moment Q (Stone, IAEA, INDC(NDS)-0833, 2021)."], "caution": "Some of these results are doubtful; see the notes after them.", "structure": {"cell": {"a": 3.405, "b": 5.041, "c": 10.32}, "sites": [["Y", "2a", 0, 0, 0], ["Zr", "4j", 0.5, 0, 0.2888], ["Rh", "2c", 0.5, 0.5, 0]], "relaxed_in": "r²SCAN", "starting_structure": "a calculated one from the Alexandria database"}, "values": {"sites": {"Y": {"Vzz_1e21_V_per_m2": 5.73, "asymmetry": 0.98}, "Zr": {"Vzz_1e21_V_per_m2": 7.56, "asymmetry": 0.76, "Vzz_axis": "along b", "isotope": "91Zr", "quadrupole_coupling_size_MHz": 32.2, "highest_NQR_line_MHz": 8.86}, "Rh": {"Vzz_1e21_V_per_m2": -2.72, "asymmetry": 0.9}}}, "ground_state": {"method": "r²SCAN", "program": "dft", "energy_above_hull_meV_per_atom": 106, "magnetic_order": "none"}, "notes_on_the_results": {"notes": ["At Y and Rh, a coarser mesh of k-points may change the gradient by up to a quarter, or by 0.04 × 10²¹ V/m² where it is small.", "Where the asymmetry is near 1, Vzz's sign and axis say little."]}, "run_times": {"this_property": ["r²SCAN single point with electric field gradients, 2 runs (4 atoms): 11 s (4,608 k-points) and 27 s (11,979 k-points) on 16 vCPUs (AMD EPYC)."]}}